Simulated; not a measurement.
{"formula": "Ca5Al", "space_group": "Cmmm", "property": "relaxed structure and formation energy", "method": {"name": "r²SCAN", "program": "dft", "known_error": "On alloys and other crystals with few anions or none in our tests, it missed measured formation enthalpies by 0.05 eV per atom and volumes by 1.5% on average. Its competing phases and elements may have used any of our builds. Put on one zero, their energies agreed within 0.13 meV per atom in nine of ten, but about one magnetic run in fifty ended in another state."}, "notes": ["A learned potential took the relaxation's first steps, and DFT finished it. No distortion of lower symmetry was looked for, except any that an order of spins or orbitals brings, so the crystal may be unstable against one.", "The hull is built from a list of measured and predicted phases of these elements, in the same method. Most of those were relaxed by a learned potential and then loosely by DFT, which in a few left the potential's cell as it was.", "The states at the Fermi level are averaged over about 0.1 eV.", "A label such as Ca1 counts that element's sites, in the structure's order.", "The formation energy is relative to fcc Ca and fcc Al."], "caution": "Some of these results are doubtful; see the notes after them.", "structure": {"cell": {"a": 5.341, "b": 14.628, "c": 5.407}, "sites": [["Ca", "2a", 0, 0, 0], ["Ca", "4i", 0, 0.3457, 0], ["Ca", "4j", 0, 0.1488, 0.5], ["Al", "2c", 0.5, 0, 0.5]], "relaxed_in": "r²SCAN", "before_relaxation": {"source": "a calculated one from the Alexandria database", "space_group": "Cmmm", "cell": {"a": 5.355, "b": 14.414, "c": 5.405}, "sites": [["Ca", "2a", 0, 0, 0], ["Ca", "4i", 0, 0.3459, 0], ["Ca", "4j", 0, 0.1494, 0.5], ["Al", "2c", 0.5, 0, 0.5]]}}, "values": {"formation_energy_eV_per_atom": -0.032, "energy_above_hull_meV_per_atom": 81, "cohesive_energy_eV_per_atom": 2.37, "band_gap_eV": 0.0, "states_at_fermi_level_per_eV_per_atom": 0.75, "unenhanced_sommerfeld_coefficient_mJ_per_K2_per_mol_of_atoms": 1.77, "density_g_per_cm3": 1.79, "volume_Å3_per_atom": 35.2, "magnetic_order": "none", "dimensions_of_bonding": 3, "is_polar": false, "nearest_neighbours_Å": {"Ca–Al": 3.45, "Ca–Ca": 3.47}, "neighbours": {"Ca1": "8 Ca (4 at 3.47 and 4 at 3.50 Å) and 4 Al at 3.80 Å [cuboctahedron]", "Ca2": "10 Ca at 3.50 to 3.95 Å and 2 Al at 3.52 Å", "Ca3": "2 Al at 3.45 Å and 10 Ca at 3.47 to 3.99 Å", "Al": "12 Ca (4 at 3.45, 4 at 3.52 and 4 at 3.80 Å) [cuboctahedron]"}, "lowest_mixture_of_other_formulas": [{"formula": "Ca8Al3", "space_group": "P-1", "share_of_atoms": 0.611, "formation_energy_eV_per_atom": -0.185, "structure_is_from": "the Materials Project"}, {"formula": "Ca", "share_of_atoms": 0.389}], "energy_above_that_mixture_meV_per_atom": 81}, "notes_on_the_results": {"notes": ["Another structure of this formula, one from OQMD in space group Pnma, lies 37 meV per atom below the crystal. That structure has a formation energy of −0.069 eV per atom and 38.5 Å³ per atom, and is listed with 24 atoms in its primitive cell. On its own mesh of k-points, that structure's gap is zero in r²SCAN.", "No lower state came from starting with parallel or opposed spins."]}, "run_times": {"relaxation_and_ground_state": ["The learned potential PET-MAD, first guess at the structure, which DFT may not use (6 atoms): 21 s on 4 vCPUs (Intel Xeon).", "r²SCAN single point, 10 runs: from 6 s (6 atoms, 160 k-points, light settings) to 79 s (12 atoms, 80 k-points, spin-polarised, light settings) on 4 vCPUs (Intel Xeon), summing to 4.2 min.", "r²SCAN relaxation, 2 runs (6 atoms): 6 s (480 k-points, 5 steps) and 20 s (200 k-points, 6 steps) on 16 vCPUs.", "r²SCAN single point with band energies (6 atoms, 200 k-points, bands at 186 k-points): 7 s on 16 vCPUs (Intel Xeon).", "Together these used 27 vCPU-minutes."]}}